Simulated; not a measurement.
{"formula": "Ba2Ag2SeSF2", "space_group": "P4mm", "property": "infrared spectrum", "method": {"name": "r²SCAN, from the harmonic vibrations at Γ and the Born charges", "program": "dft", "known_error": "In our tests of r²SCAN on 200 measured infrared and Raman lines of 41 crystals, half of the frequencies were within 1.6% and nine in ten within 7%, soft ones worst, but no intensity was compared with a measurement."}, "notes": ["By symmetry, the optical modes are 2B1, seen in Raman spectra alone; and 5A1 + 7E, seen in both Raman and infrared spectra.", "Only a few kinds of bond are examined in naming a mode's motion, so it may also stretch others.", "The lines are at their harmonic, transverse frequencies. Stability away from Γ wasn't calculated. Intensities are areas, averaged over directions and for a mole of the formula as it's written. A relative one has the largest as 100, and is null where symmetry forbids the line. Brackets give the direction of the field that is absorbed. Only the main shares of the kinetic energy are given.", "The remaining notes are on the crystal's structure and ground state.", "r²SCAN puts Cu's and Ag's filled d levels too high, so such a compound's gap is typically 0.6 to 1.1 eV too narrow, and can close."], "caution": "Some of these results are doubtful; see the notes after them.", "structure": {"cell": {"a": 4.297, "c": 9.445}, "sites": [["Ag", "2c", 0.5, 0, 0], ["Ba", "1a", 0, 0, 0.3258], ["Ba", "1b", 0.5, 0.5, 0.6508], ["Se", "1a", 0, 0, 0.8144], ["S", "1b", 0.5, 0.5, 0.1718], ["F", "2c", 0.5, 0, 0.4889]], "relaxed_in": "r²SCAN", "starting_structure": "a calculated one from the Open Quantum Materials Database"}, "values": {"infrared_active_lines": 12, "strongest_line_cm-1": 203, "its_intensity_km_per_mol": 510, "total_intensity_km_per_mol": 2088, "highest_polar_longitudinal_frequency_cm-1": 345, "lines": [{"frequency_cm-1": 46, "symmetry": "E (⊥ c)", "relative_intensity": 4, "raman_active": true, "kinetic_energy": "Ag 65%, Ba 29%"}, {"frequency_cm-1": 64, "symmetry": "E (⊥ c)", "relative_intensity": 0, "raman_active": true, "kinetic_energy": "Ag 62%, Ba 18%"}, {"frequency_cm-1": 66, "symmetry": "B1", "relative_intensity": null, "raman_active": true, "kinetic_energy": "Ag 100%"}, {"frequency_cm-1": 81, "symmetry": "A1 (∥ c)", "relative_intensity": 8, "raman_active": true, "kinetic_energy": "Ba 48%, Ag 38%"}, {"frequency_cm-1": 85, "symmetry": "E (⊥ c)", "relative_intensity": 2, "raman_active": true, "kinetic_energy": "Ba 75%, Ag 22%"}, {"frequency_cm-1": 108, "symmetry": "E (⊥ c)", "relative_intensity": 98, "raman_active": true, "kinetic_energy": "Se 55%, Ba 19%, S 18%"}, {"frequency_cm-1": 124, "symmetry": "A1 (∥ c)", "relative_intensity": 18, "raman_active": true, "kinetic_energy": "Ba 43%, Se 41%"}, {"frequency_cm-1": 136, "symmetry": "A1 (∥ c)", "relative_intensity": 28, "raman_active": true, "kinetic_energy": "Ba 52%, Se 18%"}, {"frequency_cm-1": 163, "symmetry": "E (⊥ c)", "relative_intensity": 44, "raman_active": true, "kinetic_energy": "S 71%", "motion": "stretches Ag–S"}, {"frequency_cm-1": 203, "symmetry": "E (⊥ c)", "relative_intensity": 100, "raman_active": true, "kinetic_energy": "F 88%", "motion": "stretches Ba–F"}, {"frequency_cm-1": 204, "symmetry": "A1 (∥ c)", "relative_intensity": 33, "raman_active": true, "kinetic_energy": "S 65%, Se 19%", "motion": "stretches Ag–S"}, {"frequency_cm-1": 208, "symmetry": "B1", "relative_intensity": null, "raman_active": true, "kinetic_energy": "F 100%", "motion": "stretches Ba–F"}, {"frequency_cm-1": 254, "symmetry": "E (⊥ c)", "relative_intensity": 0, "raman_active": true, "kinetic_energy": "F 98%", "motion": "stretches Ba–F"}, {"frequency_cm-1": 283, "symmetry": "A1 (∥ c)", "relative_intensity": 73, "raman_active": true, "kinetic_energy": "F 78%", "motion": "stretches Ba–F"}]}, "ground_state": {"method": "r²SCAN", "program": "dft", "energy_above_hull_meV_per_atom": 2, "magnetic_order": "none"}, "notes_on_the_results": {"notes": ["The second strongest line, at 108 cm⁻¹, is 98% as strong as the strongest, so a small error could make them change places.", "The Born charges, as means over directions and each element's atoms, are 1.00 for Ag, 2.96 for Ba, −2.17 for Se, −2.31 for S and −1.72 for F. A line's dipole needn't follow from the mean Born charges, since their principal values run from 0.55 to 1.26 for Ag, from −2.49 to −1.53 for Se, from −2.64 to −1.65 for S and from −2.30 to −1.42 for F."]}, "run_times": {"this_property": ["r²SCAN DFPT Γ-point phonons, permittivity and Born charges with their ground state (8 atoms, 100 k-points, further k-points of its own for the field's response): 40 s on 16 vCPUs (Intel Xeon)."]}}